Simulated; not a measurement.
{"formula": "TiCuZn", "space_group": "P4/nmm", "property": "Bader charges", "method": {"name": "r²SCAN, with Bader's analysis of the density", "program": "our DFT code", "known_error": "In our tests on over 100 crystals, our DFT code's and VASP's mean charges of an element differed by 0.01 e in the median, and by about 0.3 e at most, in perchlorates, where our DFT code's match a calculation with all the electrons."}, "notes": ["A Bader charge is not an oxidation state: in a salt it's usually smaller, and in an alloy it also counts how the atoms share the space.", "Our own script averages the atoms' charges, and gives any maximum of the density on a bond between two like atoms of a non-metal or metalloid to those atoms.", "Electrons between the atoms, as in an electride, count as an atom's unless the density has a maximum there."], "caution": "Some of these results are doubtful; see the notes after them.", "values": {"mean_charges_e": {"Ti": null, "Cu": -0.7, "Zn": 0.05}, "mean_basin_volumes_Å3": {"Ti": 12.7, "Cu": 15.4, "Zn": 13.4}, "electrons_outside_the_atoms_per_formula_unit": null}, "structure": {"origin_choice": 2, "cell": {"a": 2.956, "c": 9.668}, "sites": [["Ti", "2c", 0.25, 0.25, 0.0959], ["Cu", "2c", 0.25, 0.25, 0.7317], ["Zn", "2c", 0.25, 0.25, 0.4141]], "relaxed_in": "r²SCAN", "starting_structure": "a calculated one from the Alexandria database"}, "ground_state": {"method": "r²SCAN", "program": "our DFT code", "energy_above_hull_meV_per_atom": 85, "magnetic_order": "none"}, "notes_on_the_results": {"notes": ["The density has maxima away from the nuclei, whose 0.17 electrons per formula unit belong to no atom.", "Some are so faint that a small change of the density could remove them. Ti has +0.82 e with them and about +0.65 without, so its charge is not settled.", "The remaining notes are on the crystal's structure and ground state.", "Another structure of this formula, one from Alexandria in space group P-6m2, lies 31 meV per atom below the crystal."]}, "run_times": {"this_property": ["Our DFT code, r²SCAN single point with Bader charges (6 atoms, 1,014 k-points): 41 s on 4 vCPUs (Intel Xeon)."]}}